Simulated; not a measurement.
{"formula": "MnRh2Te4", "space_group": "Fd-3m", "property": "magnetic ground state among collinear orders", "method": {"name": "r²SCAN+rVV10", "program": "dft", "known_error": "On insulators without a U in our tests, it told rightly whether a magnet has a net moment or is an antiferromagnet in 124 of 135, missed measured ordered moments by 0.4 μB on average, and gave an order to 9 of 22 that really have none. Its competing phases and elements may have used any of our builds. Put on one zero, their energies agreed within 0.13 meV per atom in nine of ten, but about one magnetic run in fifty ended in another state."}, "notes": ["The moments are spins alone, and a site's is that within a sphere whose radius is about 0.4 of its atom's shortest bond.", "The values with spin–orbit coupling rest on a further run, with no atom moved and the spins started along c. All the others leave it out.", "Without a U, the gap in r²SCAN+rVV10 of a compound with moments on an open d shell can be several times too narrow.", "With spin–orbit coupling a gap in r²SCAN+rVV10 is usually too narrow, so it needn't be nearer the real one than the gap without."], "caution": "Some of these results are doubtful; see the notes after them.", "values": {"magnetic_order": "antiferromagnetic", "kind_of_order_is_decided_in_this_method": true, "net_moment_μB_per_formula_unit": 0.0, "site_moments_μB": {"Mn": [4.13, -4.13], "Te": [0.05, -0.05]}, "with_spin_orbit": {"sizes_of_spin_moments_μB": {"Mn": 4.12}}, "without_it_on_the_same_k_points": {"sizes_of_spin_moments_μB": {"Mn": 4.13}}, "list_of_orders": [{"order": "the ground state's order (spins opposed in all of the Mn–Mn pairs at 4.86 Å)", "energy_meV_per_magnetic_atom": -105}, {"order": "spins opposed in half of the Mn–Mn pairs at 4.86 Å", "energy_meV_per_magnetic_atom": -58}, {"order": "spins opposed in 1/4 of the Mn–Mn pairs at 4.86 Å", "energy_meV_per_magnetic_atom": -47}, {"order": "spins opposed in 3/4 of the Mn–Mn pairs at 4.86 Å", "energy_meV_per_magnetic_atom": -41}, {"order": "parallel spins", "energy_meV_per_magnetic_atom": 0}]}, "structure": {"origin_choice": 2, "cell": {"a": 11.204}, "sites": [["Mn", "8a", 0.125, 0.125, 0.125], ["Rh", "16d", 0.5, 0.5, 0.5], ["Te", "32e", 0.2634, 0.2634, 0.2634]], "relaxed_in": "r²SCAN+rVV10", "starting_structure": "a calculated one from the Alexandria database"}, "ground_state": {"method": "r²SCAN+rVV10", "program": "dft", "energy_above_hull_meV_per_atom": 43}, "notes_on_the_results": {"notes": ["By their coarse meshes of k-points, the list's energies can be several meV off.", "Spins are opposed in all of the Mn–Mn pairs at 4.85 Å. The spins form alternating (100) layers, 2.8 Å apart.", "This is the lowest state found from five collinear starts. The list's distances and energies, per Mn, are from rougher runs with fewer k-points, on the structure relaxed from parallel spins. With the two compared states relaxed and with the full k-points, this state lies 107 meV per Mn below parallel spins. In the list, the state at 0 is a metal."]}}